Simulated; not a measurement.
{"formula": "Y6Rh2C", "space_group": "P2_1/c", "property": "Bader charges", "method": {"name": "r²SCAN, with Bader's analysis of the density", "program": "our DFT code", "known_error": "In our tests on over 100 crystals, our DFT code's and VASP's mean charges of an element differed by 0.01 e in the median, and by about 0.3 e at most, in perchlorates, where our DFT code's match a calculation with all the electrons."}, "notes": ["Sites are numbered by element in the order of the structure's list, and are given only where an element's atoms differ by 0.05 e or more.", "A Bader charge is not an oxidation state: in a salt it's usually smaller, and in an alloy it also counts how the atoms share the space.", "Our own script averages the atoms' charges, and gives any maximum of the density on a bond between two like atoms of a non-metal or metalloid to those atoms.", "Electrons between the atoms, as in an electride, count as an atom's unless the density has a maximum there."], "values": {"mean_charges_e": {"Y": 1.33, "Rh": -2.83, "C": -2.33}, "charges_of_unlike_sites_e": {"Y1": 1.36, "Y2": 1.2, "Y3": 1.43}, "mean_basin_volumes_Å3": {"Y": 20.1, "Rh": 39.4, "C": 19.3}}, "structure": {"cell": {"a": 6.552, "b": 7.068, "c": 11.397, "beta": 124.01}, "sites": [["Y", "4e", 0.1258, 0.0457, 0.2435], ["Y", "4e", 0.2347, 0.6969, 0.0629], ["Y", "4e", 0.368, 0.1727, 0.0588], ["Rh", "4e", 0.2883, 0.0913, 0.7552], ["C", "2a", 0, 0, 0]], "relaxed_in": "r²SCAN", "starting_structure": "a calculated one from the Alexandria database"}, "ground_state": {"method": "r²SCAN", "program": "our DFT code", "energy_above_hull_meV_per_atom": 23, "magnetic_order": "none"}, "run_times": {"this_property": ["Our DFT code, r²SCAN single point with Bader charges (18 atoms, 200 k-points): 25 s on 16 vCPUs (AMD EPYC)."]}}